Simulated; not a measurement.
{"formula": "TiNbCu2Ge4", "space_group": "P4mm", "property": "orbital make-up of the electronic states", "method": {"name": "r²SCAN, with Löwdin's projections of the states", "program": "our DFT code", "known_error": "In our tests on 61 crystals, our DFT code and VASP agreed within 0.05 eV on a centre and 1 point on a share nine times in ten, but another choice of orbitals often changes a share by 10 to 60% of itself, and typically moves a centre by 0.1 eV, or by 0.3 for an early metal's d and 0.7 for a metal's p."}, "notes": ["Our DFT code projects the states on free atoms' orbitals, made orthogonal by Löwdin's method, and our own script averages over energy, so counts and shares are approximate.", "A shell's centre is the mean energy of the middle 80% of its filled states, over all its element's atoms, and its marks are the means around their 10% and 90% points. Its count includes its share of the bonds, so a formally empty shell has one too.", "Energies are from the Fermi level, and states are counted down to −12 eV, or −17 for Ti 3d, Nb 4d, Ge 4s and Ge 4p. A shell may have gaps between its marks, so its centre is a mean and needn't be a level. Weight in a distant band can pull a mark far out, and the centre too.", "Densities of states are of both spins, and are converged to about 5%, except beside narrow peaks and in dips. Those at the Fermi level are averaged over about 0.1 eV, so beside a steep edge they take in its tail.", "The rest of the states lies in shells that aren't named, such as most elements' outer s, or in no orbital, as between the atoms. Most metals' empty p shells aren't projected on, so their neighbours' counts and shares take in part of that weight."], "values": {"filled_shells": {"Ti 3d": {"electrons_per_atom": 3.1, "centre_eV": -1.88, "lower_mark_eV": -5.8, "upper_mark_eV": -0.4}, "Nb 4d": {"electrons_per_atom": 4.5, "centre_eV": -2.67, "lower_mark_eV": -7.1, "upper_mark_eV": -0.7}, "Cu 3d": {"electrons_per_atom": 9.7, "centre_eV": -3.56, "lower_mark_eV": -4.8, "upper_mark_eV": -2.2}, "Ge 4s": {"electrons_per_atom": 1.4, "centre_eV": -9.13, "lower_mark_eV": -11.9, "upper_mark_eV": -3.9}, "Ge 4p": {"electrons_per_atom": 2.9, "centre_eV": -3.78, "lower_mark_eV": -8.2, "upper_mark_eV": -1.2}}, "states_at_the_fermi_level_per_eV_per_atom": 0.2, "mean_states_per_eV_per_atom_in_ranges_from_the_fermi_level": {"−1.5 to 0 eV": 0.47, "−0.3 to 0 eV": 0.22, "0 to 0.3 eV": 0.22, "0 to 1.5 eV": 0.35}, "shares_at_the_fermi_level_percent": {"Ti 3d": 34, "Nb 4d": 26, "Ge 4p": 26, "Cu 3d": 6, "Ge 4s": 2, "the rest": 6}, "states_at_the_fermi_level_per_eV_per_atom_of_its_element": {"Ti 3d": 0.54, "Nb 4d": 0.41, "Cu 3d": 0.049, "Ge 4s": 0.007, "Ge 4p": 0.1}}, "structure": {"cell": {"a": 3.664, "c": 8.931}, "sites": [["Ti", "1a", 0, 0, 0], ["Nb", "1b", 0.5, 0.5, 0.4597], ["Cu", "2c", 0.5, 0, 0.736], ["Ge", "1a", 0, 0, 0.5525], ["Ge", "1b", 0.5, 0.5, 0.9197], ["Ge", "2c", 0.5, 0, 0.2285]], "relaxed_in": "r²SCAN", "starting_structure": "a calculated one from the Open Quantum Materials Database"}, "ground_state": {"method": "r²SCAN", "program": "our DFT code", "energy_above_hull_meV_per_atom": 0, "magnetic_order": "none"}, "notes_on_the_results": {"notes": ["Within 1.5 eV of the Fermi level the density of states, per eV and atom and averaged over about 0.1 eV, is highest (0.70) at the lower end of that range. Within 1.5 eV of the Fermi level it is lowest (0.19) at +0.05 eV."]}, "run_times": {"this_property": ["Our DFT code, r²SCAN single point with density of states (8 atoms, 400 k-points, 2,592-point k-mesh for the density of states): 28 s on 16 vCPUs (AMD EPYC)."]}}